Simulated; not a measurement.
{"formula": "V3Mo3Si2", "space_group": "Pmm2", "property": "plasma frequency and Fermi velocity", "method": {"name": "r²SCAN", "program": "Our DFT code and BoltzTraP2 26.3.1", "known_error": "In our tests on 28 metals, its plasma frequencies missed the measured ones by 13% in the median and were mostly too high, most of all in the magnets Fe and FeSn, at 1.7 and 2.6 times the measured."}, "notes": ["BoltzTraP2 interpolated the bands from 791 irreducible k-points. The sums over the Fermi surface are at 300 K, without spin–orbit coupling. The plasma frequency is Drude's, unscreened. All electrons are taken to have one mean free path λ, which isn't calculated. Correlations that make electrons heavier are left out."], "structure": {"cell": {"a": 4.736, "b": 4.85, "c": 4.764}, "sites": [["V", "1a", 0, 0, 0], ["V", "2f", 0.2497, 0.5, 0.2497], ["Mo", "1a", 0, 0, 0.4977], ["Mo", "2h", 0.5, 0.2508, 0.7481], ["Si", "1b", 0, 0.5, 0.7559], ["Si", "1c", 0.5, 0, 0.2425]], "relaxed_in": "r²SCAN", "starting_structure": "a calculated one from the Open Quantum Materials Database"}, "values": {"plasma_frequency_eV": 3.33, "rms_fermi_velocity_1e5_m_per_s": 3.94, "resistivity_times_mean_free_path_1e-16_ohm_m2": 18.1, "lowest_plasma_frequency_eV": 2.79, "highest_plasma_frequency_eV": 3.88, "resistivity_times_mean_free_path_along_best_axis_1e-16_ohm_m2": 13.3, "resistivity_times_mean_free_path_along_worst_axis_1e-16_ohm_m2": 25.4}, "ground_state": {"method": "r²SCAN", "program": "our DFT code", "energy_above_hull_meV_per_atom": 30, "magnetic_order": "none"}, "repeats": [{"of": "a sum over the Fermi surface", "report": ["Fermi surface at 300 K, on the structure that our DFT code relaxed, by BoltzTraP2 on VASP's bands in r²SCAN without spin–orbit coupling.", "The plasma frequency is 3.83 eV along b, 3.25 along c and 2.73 along a, with a root mean square of 3.30. The root-mean-square velocity is 3.90 × 10⁵ m/s. On its own k-mesh and at 300 K, this sum has 0.37 states per eV and atom at the Fermi level.", "With one mean free path for all electrons, the resistivity times that path is 13.4 × 10⁻¹⁶ Ω m² along b, 19.2 along c and 26.6 along a, with a harmonic mean of 18.3.", "Each run chooses its own uniform k-mesh, which here has 1,800 points, so part of any difference from another run may be the mesh's."], "run_times": {"this_calculation": ["BoltzTraP2, band interpolation and Boltzmann transport, 2 runs (8 atoms, 8 bands): 3 s (128 irreducible k-points) and 3 s (305 irreducible k-points) on 4 vCPUs (Intel Xeon)."]}}], "notes_on_the_results": {"notes": ["The plasma frequency is 3.88 eV along b, 3.24 along c and 2.79 along a, with a root mean square of 3.33. On their own k-mesh, these sums have 0.38 states per eV and atom at the Fermi level.", "The resistivity times λ is 13.3 × 10⁻¹⁶ Ω m² along b, 19.3 along c and 25.4 along a, with a harmonic mean of 18.1.", "The remaining notes are on the crystal's structure and ground state.", "The crystal lies 30 meV per atom above another structure of this formula, one from the Materials Project in space group R32."]}, "run_times": {"this_property": ["Our DFT code, r²SCAN single point with band energies (8 atoms, 392 k-points, bands at 128 k-points): 18 s on 4 vCPUs (AMD EPYC).", "Our DFT code, r²SCAN single point with band energies, 4 runs (8 atoms, 392 k-points): from 8 s to 16 s (both of those: bands at 320 k-points) on 16 vCPUs, summing to 49 s.", "BoltzTraP2, band interpolation and Boltzmann transport, 3 runs (8 atoms, 8 bands): from 3 s (128 irreducible k-points) to 5 s (791 irreducible k-points) on 4 vCPUs (Intel Xeon), summing to 11 s.", "Together these used 15 vCPU-minutes."]}}